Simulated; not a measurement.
{"formula": "BaLa2GeN4", "space_group": "Cmcm", "property": "band gap", "method": {"name": "HSE06, without phonons or spin–orbit coupling, but for the values that name the coupling", "program": "dft", "known_error": "In our tests on 150 semiconductors to which it gave 1 to 4 eV, HSE06 missed the measured gap by 0.3 eV on average, and was up to about 1 eV too narrow in ionic ones."}, "notes": ["In our tests on 16 gaps under 4 eV, HSE06 with the coupling was 0.2 eV narrower than measured on average, and it can be 1 eV narrower in an ionic crystal.", "Coordinates of k are in the reciprocal axes of the conventional cell."], "structure": {"cell": {"a": 3.611, "b": 12.745, "c": 12.383}, "sites": [["Ba", "4c", 0, 0.0901, 0.25], ["La", "8f", 0, 0.3695, 0.0412], ["Ge", "4c", 0, 0.8145, 0.25], ["N", "4a", 0, 0, 0], ["N", "4c", 0, 0.4022, 0.25], ["N", "8f", 0, 0.2623, 0.6254]], "relaxed_in": "r²SCAN", "starting_structure": "a calculated one from the Alexandria database"}, "values": {"band_gap_eV": 1.44, "gap_type": "indirect", "valence_top_at": "zone-boundary point k = (0.5, 0.5, 0)", "conduction_bottom_at": "zone-boundary point k = (0, 1, 0)", "least_direct_gap_eV": 1.61, "least_direct_gap_at": "zone-boundary point k = (0, 1, 0)", "band_gap_with_spin_orbit_eV": 1.38}, "ground_state": {"method": "r²SCAN", "program": "dft", "energy_above_hull_meV_per_atom": 51, "band_gap_eV": 0.75, "magnetic_order": "none"}, "notes_on_the_results": {"notes": ["The gap with spin–orbit coupling is HSE06's, less the 0.06 eV that the coupling takes from the gap in r²SCAN on this structure."]}, "run_times": {"this_property": ["HSE06 single point (16 atoms, 96 k-points): 44 s on 16 vCPUs (AMD EPYC).", "r²SCAN+SOC single point with band energies (16 atoms, 80 k-points, with a search for the band edges over many further k-points): 47 s on 16 vCPUs (AMD EPYC).", "Together these used 24 vCPU-minutes.", "Of these, the runs added for a study of the band edges with spin–orbit coupling (methods run: r²SCAN+SOC) used 13 vCPU-minutes.", "A calculation may also rest on runs that weren't added for it."]}}